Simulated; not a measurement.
{"formula": "La2Co2Sn2C", "space_group": "C2/m", "property": "band gap", "method": {"name": "HSE06, without phonons or spin–orbit coupling", "program": "dft", "known_error": "In our tests HSE06 closed several narrow gaps, of up to 0.3 eV, and an optical one of 0.75 eV. A zero can also be false where the real crystal has a lower symmetry."}, "notes": ["The remaining notes are on the crystal's structure and ground state.", "r²SCAN puts the magnetic metals Cr, Fe and Co too low in energy beside many of their compounds, so one that has been made can seem unstable, most of all where that element is among its competing phases."], "structure": {"cell": {"a": 11.199, "b": 4.351, "c": 7.44, "beta": 126.91}, "sites": [["La", "4i", 0.4426, 0, 0.1744], ["Co", "4i", 0.1782, 0, 0.2442], ["Sn", "4i", 0.1761, 0, 0.5978], ["C", "2a", 0, 0, 0]], "relaxed_in": "r²SCAN", "starting_structure": "a calculated one from the Open Quantum Materials Database"}, "values": {"band_gap_eV": 0.0, "band_gap_with_spin_orbit_eV": null}, "ground_state": {"method": "r²SCAN", "program": "dft", "energy_above_hull_meV_per_atom": 49, "band_gap_eV": 0.0, "band_gap_with_spin_orbit_eV": 0.0, "magnetic_order": "none"}, "notes_on_the_results": {"notes": ["HSE06 with spin–orbit coupling wasn't run, since so plain a metal would have no gap with it either."]}, "run_times": {"this_property": ["HSE06 single point with band energies (7 atoms, 108 k-points, bands at 12 k-points): 3.7 min on 16 vCPUs (AMD EPYC)."]}}